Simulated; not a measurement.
{"formula": "CaNi2O4", "space_group": "C2/c", "property": "refractive index and optical absorption", "method": {"name": "r²SCAN+U by independent particles, moved to HSE06's gap, without excitons, local fields, phonons or spin–orbit coupling", "program": "dft", "known_error": "We have no test on magnets, and in our tests on 54 other crystals with direct gaps over 1.2 eV, it missed the refractive index measured below the gap by 3% on average."}, "notes": ["The onsets share the error of HSE06's gap. In our tests on 44 magnetic insulators of 3d metals, HSE06 missed the measured gap, mostly an edge of absorption, by 0.7 eV on average, and was usually too wide.", "Coordinates of k are in the reciprocal axes of the conventional cell.", "The remaining notes are on the crystal's structure and ground state.", "In our tests on oxides, the gap in r²SCAN with a U missed measured ones by 0.5 eV on average, and was about as often too wide as too narrow.", "r²SCAN+U can choose the wrong magnetic order, or give one to a crystal that really has none."], "caution": "Some of these results are doubtful; see the notes after them.", "structure": {"cell": {"a": 7.713, "b": 8.817, "c": 5.886, "beta": 129.21}, "sites": [["Ca", "4e", 0, 0.3872, 0.25], ["Ni", "4a", 0, 0, 0], ["Ni", "4c", 0.25, 0.25, 0], ["O", "8f", 0.0158, 0.2125, 0.0001], ["O", "8f", 0.2338, 0.0368, 0.9062]], "relaxed_in": "r²SCAN+U (U = 2.4 eV on Ni)", "starting_structure": "a calculated one from the Materials Project"}, "values": {"refractive_index_at_long_wavelengths": 2.35, "electronic_permittivity": 5.51, "refractive_index_at_589_nm": 2.54, "refractive_index_at_589_nm_by_polarisation": {"at 17° from a": 2.4, "at 56° from c": 2.5, "along b": 2.71}, "birefringence_at_long_wavelengths": 0.251, "birefringence_at_589_nm": 0.309, "abbe_number": null, "onset_of_direct_absorption_at_1_per_μm_eV": 2.67, "onset_above_band_gap_eV": 0.24, "onset_of_direct_absorption_at_10_per_μm_eV": 3.05, "direct_absorption_at_589_nm_per_μm": 0, "efficiency_of_an_ideal_solar_cell_0.5_μm_thick_by_direct_absorption_percent": 8.3}, "ground_state": {"method": "r²SCAN+U", "program": "dft", "energy_above_hull_meV_per_atom": 83, "magnetic_order": "antiferromagnetic"}, "notes_on_the_results": {"notes": ["Every transition is moved up by 1.45 eV, which makes the least direct gap 2.64 eV, as in HSE06. The band gap in HSE06 is 2.43 eV, and without phonons nothing is absorbed between the two.", "The transition across r²SCAN+U's least direct gap, at the zone-boundary point k = (0.5, 0.5, −0.5), is forbidden or nearly so: its Kane energy 2|p|²/m is under 0.01 eV. No transition at that point up to 3.0 eV higher has a mean Kane energy of 1 eV.", "Some polarisation reaches 1 per μm at 2.64 eV, and at 2.75 eV all of them do, a spread of 0.11 eV. The first polarisation lies at 28° from c and the last along b, 90° apart.", "Up to 10 eV, the mean ε₂, smoothed by 0.1 eV, has peaks of 7.5 at 4.1 eV and 6.6 at 5.5 eV.", "The mean index rises by 0.2263 from 656 to 486 nm, for an Abbe number of 6.8, which doesn't count, since the crystal absorbs at or near those wavelengths.", "Sunlight (AM1.5G) offers 7.0 mA/cm² above the band gap of 2.43 eV, of which a film 500 nm thick on a mirror, with no reflection at its front, absorbs 4.3 by direct transitions. With only the radiative loss of a perfect absorber with that gap, a film's efficiency would be 8.3%. That is as uncertain as the absorption near the edge.", "The shift exceeds the gap that it corrects, so the strength of the absorption near the edge is uncertain. Where that absorption is strong, the index is uncertain too, even at long wavelengths. In a magnet one shift for all transitions is crude, and those within an ion's own shell, which colour many such crystals, are missing.", "The remaining notes are on the crystal's structure and ground state.", "The crystal's relaxation began in space group P-1 with 14 atoms in the primitive cell, and ended within 0.03 Å of the higher symmetry of space group C2/c.", "Another structure of this formula, one from the Materials Project in space group Pnma, lies 74 meV per atom below the crystal."]}, "run_times": {"this_property": ["HSE06 single point with band energies (14 atoms, 4×4×4 k-mesh, bands at 4 k-points, spin-polarised): 51 s on 16 vCPUs (AMD EPYC).", "r²SCAN+U single point with independent-particle optics (14 atoms, 294 k-points, 137 bands, k·p interpolation between the k-points, spin-polarised): 78 s on 16 vCPUs (AMD EPYC).", "r²SCAN+U single point with independent-particle optics (14 atoms, 294 k-points, 1 k-point for the optics, 48 empty bands, spin-polarised): 91 s on 16 vCPUs (AMD EPYC).", "Together these used 59 vCPU-minutes."]}}